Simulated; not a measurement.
{"property": "how strain changes a point defect's energies", "host": "zinc-blende GaSb", "formula": "GaSb", "defect": "Be on a site of Ga paired with a vacancy of Sb", "symbol": "Be_Ga–v_Sb", "method": "Plane-wave PAW DFT, in a supercell of 256 sites with one k-point away from Γ, Gaussian smearing of 0.01 eV and no symmetry, at 0 K and without vibrations, dispersion or spin–orbit coupling. Each charge starts from its own lowest site, structure and spin, which a search of many sites, rebonded shapes and random moves had found in r²SCAN and HSE06, without strain and with an older build. Other low shapes or spins were tried again here, and any that came lower was taken. HSE06 relaxed the atoms to 0.005 eV/Å without strain, and to 0.01 at each strain of the series. DD-r²SCAN and r²SCAN each moved the atoms again, without strain. Each method has its own lattice and elastic constants, and its cutoff's middle is 390 eV in HSE06, 450 eV in DD-r²SCAN and 450 eV in r²SCAN. DD-r²SCAN is a dielectric-dependent global hybrid on r²SCAN, whose 6.5% of exact exchange is the inverse of r²SCAN's optical permittivity. Each relaxed cell was searched for lower electronic states. A strained one starts from the unstrained structure and magnetic order, so another form may come lower under strain. Dipoles come from the stress less the perfect supercell's, averaged over the defect's own symmetry. Charged formation energies have Kumagai and Oba's correction, with r²SCAN's static permittivity and its slope in the strain. Their dipoles take the band edge's own slope, in place of the program's estimated offset.", "known_error": "Against measurements, and as a share of their mean size, HSE06 missed the volumes of 12 dopants in Si, Ge, GaAs and diamond by 20% on average, the pressure shifts of 16 levels in Si, Ge, GaAs and InP by 19%, and the traceless dipoles of 6 defects in Si and diamond by 26%, with every clear sign right. Most of those levels' shifts are largely the band's own. No other host was checked, and so no oxide or nitride.", "definitions": "Strain and stress are positive in tension. The conventional cell's a lies along x and its b in the plane of x and y, and tensors are listed as xx, yy, zz, yz, xz and xy. The elastic dipole is minus the formation energy's slope in the strain, with the atoms' chemical potentials fixed. The relaxation volume is that energy's slope in the pressure, where 1 Å³ is 6.24 meV/GPa. It's the crystal's change of volume at a fixed number of sites. An atom's listed neighbours are only its nearest, and may leave out bonds that are over about a tenth longer. So these volumes and the series leave out the new site that a vacancy's atom may take elsewhere, which its formation volume and enthalpy would include. A charged defect's values depend on where its electrons go, and have the Fermi level tied to the valence band's top unless they name the conduction band. Where a strain splits either edge, dipoles and slopes take its mean, while the series takes the highest valence state and the lowest conduction one. Under biaxial strain the crystal is a film on the named plane with a free face, and under uniaxial stress a bar along the named direction with free sides, both by linear elasticity. Slopes are for the printed orientation under each equivalent plane or direction. The series takes at each sign the one that lowers the energy most, as if the defect could turn. Each charge is oriented and turned by itself, so the difference of two charges' printed slopes needn't be a level's.", "notes": ["By the search it can also take the charge -2, at which it wasn't strained."], "host_crystal": {"space_group": "F-43m", "a_b_c_Å": {"HSE06": [6.141, 6.141, 6.141], "DD-r²SCAN": [6.122, 6.122, 6.122], "r²SCAN": [6.132, 6.132, 6.132]}, "volume_per_atom_Å3": {"HSE06": 28.94, "DD-r²SCAN": 28.68, "r²SCAN": 28.82}, "bulk_modulus_GPa": {"HSE06": 54, "DD-r²SCAN": 55, "r²SCAN": 54}, "elastic_constants_in_HSE06_GPa": {"C11": 87, "C12": 37, "C44": 44}, "band_gap_eV": {"HSE06": 0.73, "DD-r²SCAN": 0.73, "r²SCAN": 0.42}, "gap_under_pressure_meV_per_GPa": {"HSE06": 153.1, "DD-r²SCAN": 145.1, "r²SCAN": 141.1}, "dipole_to_add_per_unit_charge_for_the_conduction_band_in_HSE06_eV": [8.2, 8.2, 8.2, 0.0, 0.0, 0.0]}, "states": [{"charge": 2, "net_spin_μB": 0, "structure_in_HSE06": {"point_group_within_0.04_Å": "3m", "in_words": "One Be has 3 Sb at 2.40 Å, and lies 0.59 Å from a site of Ga, which in the perfect crystal has 4 neighbours at a mean 2.66 Å. A site of Sb, which in the perfect crystal has 4 neighbours at a mean 2.66 Å, is empty, with 3 Ga at 3.23 Å and 1 Be at 3.25 Å from its middle. The host's other largest moves are Ga by 0.57 Å, Ga by 0.57 Å and Ga by 0.57 Å.", "nearest_atoms_Å": ["Be 0.94 0.94 0.94", "Sb 2.07 -0.85 2.07", "Sb -0.85 2.07 2.07", "Sb 2.07 2.07 -0.85", "Ga 0.94 -2.80 -2.80", "Ga -2.80 0.94 -2.80", "Ga -2.80 -2.80 0.94"]}, "Bader_charges_and_volumes_in_HSE06": "Be +1.46 e and 4.7 Å³; the perfect host's Ga +0.44 e and 20.6 Å³; the perfect host's Sb -0.44 e and 37.3 Å³", "elastic_dipole_eV": {"HSE06": [5.6, 5.6, 5.6, 0.4, 0.4, 0.4], "DD-r²SCAN": [5.6, 5.6, 5.6, 0.3, 0.3, 0.3], "r²SCAN": [5.4, 5.4, 5.4, 0.3, 0.3, 0.3]}, "relaxation_volume_Å3": {"HSE06": 16.8, "DD-r²SCAN": 16.2, "r²SCAN": 16.3}, "relaxation_volume_with_the_Fermi_level_at_the_conduction_band_Å3": {"HSE06": 65.8, "DD-r²SCAN": 62.7, "r²SCAN": 61.5}, "slopes_of_the_formation_energy": {"meV_per_%_of_biaxial_strain": {"(0 0 1), (0 1 0), (1 0 0)": {"HSE06": -65, "DD-r²SCAN": -64, "r²SCAN": -63}}, "meV_per_%_of_strain_under_uniaxial_stress": {"[1 1 0], [0 1 1], [1 0 1]": {"HSE06": -35, "DD-r²SCAN": -34, "r²SCAN": -34}, "[1 -1 0], [1 0 -1], [0 1 -1]": {"HSE06": -28, "DD-r²SCAN": -28, "r²SCAN": -27}}}}, {"charge": 0, "net_spin_μB": 0, "structure_in_HSE06": {"point_group_within_0.04_Å": "m", "in_words": "One Be has 3 Sb at 2.41 Å, and lies 0.56 Å from a site of Ga, which in the perfect crystal has 4 neighbours at a mean 2.66 Å. A site of Sb, which in the perfect crystal has 4 neighbours at a mean 2.66 Å, is empty, with 2 Ga at 2.10 Å, 1 Ga at 3.14 Å and 1 Be at 3.22 Å from its middle. The host's other largest moves are Ga by 0.69 Å, Ga by 0.69 Å, Ga by 0.48 Å and Sb by 0.36 Å.", "nearest_atoms_Å": ["Be 0.93 0.93 0.93", "Ga -2.42 0.12 -1.98", "Ga -2.42 -1.98 0.12", "Sb 2.09 -0.84 2.08", "Sb 2.09 2.08 -0.84", "Sb -0.85 2.08 2.08", "Ga 0.88 -2.74 -2.74", "Sb -1.01 1.91 -3.74"]}, "Bader_charges_and_volumes_in_HSE06": "Be +1.46 e and 4.8 Å³", "elastic_dipole_eV": {"HSE06": [-4.8, -10.2, -10.2, 6.7, 0.7, 0.7], "DD-r²SCAN": [-5.2, -10.4, -10.4, 6.5, 0.8, 0.8], "r²SCAN": [-5.3, -10.2, -10.2, 6.2, 0.8, 0.8]}, "relaxation_volume_Å3": {"HSE06": -25.2, "DD-r²SCAN": -25.1, "r²SCAN": -25.7}, "slopes_of_the_formation_energy": {"meV_per_%_of_biaxial_strain": {"(0 0 1), (0 1 0)": {"HSE06": 64, "DD-r²SCAN": 67, "r²SCAN": 68}, "(1 0 0)": {"HSE06": 164, "DD-r²SCAN": 164, "r²SCAN": 159}}, "meV_per_%_of_strain_under_uniaxial_stress": {"[1 1 0], [1 0 1]": {"HSE06": 23, "DD-r²SCAN": 25, "r²SCAN": 25}, "[1 -1 0], [1 0 -1]": {"HSE06": 39, "DD-r²SCAN": 40, "r²SCAN": 41}, "[0 1 1]": {"HSE06": 10, "DD-r²SCAN": 13, "r²SCAN": 13}, "[0 1 -1]": {"HSE06": 148, "DD-r²SCAN": 146, "r²SCAN": 141}}}}], "levels": [{"transition": "(+2/0)", "notes": ["In DD-r²SCAN and r²SCAN it lies outside the gap."], "above_the_valence_band_eV": {"HSE06": 0.11, "DD-r²SCAN": -0.02, "r²SCAN": -0.15}, "growth_of_its_distance_from_the_valence_band_meV_per_GPa": {"HSE06": -131, "DD-r²SCAN": -129, "r²SCAN": -131}, "growth_of_its_distance_from_the_conduction_band_meV_per_GPa": {"HSE06": 284, "DD-r²SCAN": 274, "r²SCAN": 272}}], "agreement_of_the_methods": "Each of the defect's volumes and slopes has 3 methods. Of the 14 that aren't close to zero, they agree on every sign, and their range is a median 4% of the largest size. They agree on the order of the charges' volumes.", "series_in_HSE06": {"hydrostatic_pressure": {"volume_change_%": [-1.5, 0.0, 1.5], "pressure_GPa": [0.83, 0.0, -0.77], "band_gap_eV": [0.858, 0.734, 0.612], "charge_+2": {"change_in_formation_energy_meV": [81, 0, -85], "the_same_at_the_conduction_band_meV": [328, 0, -330], "mean_distance_from_Be_to_its_3_nearest_Sb_Å": [2.393, 2.405, 2.418], "mean_distance_from_an_empty_site_of_Sb_to_its_neighbours_Å": [3.201, 3.238, 3.273]}, "charge_0": {"change_in_formation_energy_meV": [-136, 0, 116], "mean_distance_from_Be_to_its_3_nearest_Sb_Å": [2.395, 2.407, 2.419], "mean_distance_from_an_empty_site_of_Sb_to_its_neighbours_Å": [2.597, 2.642, 2.685]}, "(+2/0)_above_the_valence_band_eV": [0.003, 0.112, 0.213]}, "biaxial_strain_on_(0 0 1)_unless_another_is_named": {"strain_%": [-2.0, -1.0, 0.0, 1.0, 2.0], "stress_GPa": [-2.0, -0.96, 0.0, 0.9, 1.73], "volume_change_per_unit_strain": 1.16, "band_gap_eV": [0.836, 0.788, 0.734, 0.565, 0.399], "rise_of_the_valence_top_beyond_its_mean_slope_meV": [84, 40, 0, 73, 143], "what_spin–orbit_coupling_would_add_to_that_rise_meV": [4, 1, 0, -33, -59], "charge_+2": {"change_in_formation_energy_meV": [246, 132, 0, 72, 117], "the_same_at_the_conduction_band_meV": [449, 239, 0, -267, -554], "mean_distance_from_Be_to_its_3_nearest_Sb_Å": [2.386, 2.395, 2.405, 2.415, 2.426], "mean_distance_from_an_empty_site_of_Sb_to_its_neighbours_Å": [3.183, 3.21, 3.238, 3.265, 3.293]}, "charge_0": {"plane": ["(1 0 0)", "(1 0 0)", null, "(0 0 1)", "(0 0 1)"], "change_in_formation_energy_meV": [-391, -179, 0, 52, 84], "mean_distance_from_Be_to_its_3_nearest_Sb_Å": [2.388, 2.397, 2.407, 2.416, 2.427], "mean_distance_from_an_empty_site_of_Sb_to_its_neighbours_Å": [2.602, 2.619, 2.642, 2.679, 2.718]}, "(+2/0)_above_the_valence_band_eV": [-0.207, -0.044, 0.112, 0.102, 0.095], "notes": ["At -2% and -1%, (+2/0) lies in the valence band, so the charge +2 isn't stable in the gap there, though the supercell holds it."]}, "uniaxial_stress_along_[1 1 0]_unless_another_is_named": {"strain_%": [-1.0, 0.0, 1.0], "stress_GPa": [-0.93, 0.0, 0.88], "volume_change_per_unit_strain": 0.56, "band_gap_eV": [0.717, 0.734, 0.653], "rise_of_the_valence_top_beyond_its_mean_slope_meV": [61, 0, 34], "what_spin–orbit_coupling_would_add_to_that_rise_meV": [-27, 0, -6], "charge_+2": {"direction": ["[1 -1 0]", null, "[1 1 0]"], "change_in_formation_energy_meV": [143, 0, 28], "the_same_at_the_conduction_band_meV": [108, 0, -135], "mean_distance_from_Be_to_its_3_nearest_Sb_Å": [2.398, 2.405, 2.408], "mean_distance_from_an_empty_site_of_Sb_to_its_neighbours_Å": [3.225, 3.238, 3.251]}, "charge_0": {"direction": ["[0 1 -1]", null, "[0 1 1]"], "change_in_formation_energy_meV": [-155, 0, 4], "mean_distance_from_Be_to_its_3_nearest_Sb_Å": [2.4, 2.407, 2.409], "mean_distance_from_an_empty_site_of_Sb_to_its_neighbours_Å": [2.638, 2.642, 2.661]}, "(+2/0)_above_the_valence_band_eV": [-0.037, 0.112, 0.1], "notes": ["At -1%, (+2/0) lies in the valence band, so the charge +2 isn't stable in the gap there, though the supercell holds it."]}}, "run_times": ["r²SCAN relaxation and search for lower states of the perfect supercell, in the DFT code (256 atoms): 336 s on 32 vCPUs (Intel Xeon).", "r²SCAN relaxation, in the DFT code, 5 runs (255 atoms): 248 to 563 s each on 32 vCPUs (AMD EPYC 9755, Intel Xeon 6975P-C).", "HSE06 relaxation and search for lower states of the perfect supercell, in the DFT code (256 atoms): 101 s on one H100.", "HSE06 relaxation and search for lower states, in the DFT code, 2 runs (255 atoms): 107 to 108 s each on one H100.", "HSE06 relaxations and searches for lower states under strain of the perfect supercell, in the DFT code, 7 runs (256 atoms): 193 to 389 s each on one H100.", "HSE06 relaxations and searches for lower states under strain, in the DFT code, 2 runs (255 atoms): 795 to 798 s each on one H100.", "DD-r²SCAN relaxation and search for lower states of the perfect supercell, in the DFT code (256 atoms): 137 s on one H100.", "DD-r²SCAN relaxation and search for lower states, in the DFT code, 2 runs (255 atoms): 141 to 147 s each on one H100.", "r²SCAN relaxation and search for lower states, in the DFT code, 2 runs (255 atoms): 694 to 707 s each on 32 vCPUs (AMD EPYC 9755, Intel Xeon 6975P-C)."]}